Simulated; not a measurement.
{"formula": "Sb2OSeS", "space_group": "C2/m", "property": "Seebeck coefficient against doping and temperature", "of": {"carriers": "holes"}, "method": {"name": "Boltzmann equation at a constant relaxation time, on HSE06's bands with spin–orbit coupling, as our own script fitted them to its levels and r²SCAN's", "program": "The DFT code and BoltzTraP2 26.3.1", "known_error": "In our only tests with gaps over 1 eV in r²SCAN, on three oxides and TiCoSb, whose gaps reach 2.2 eV, it fell short of all 14 measured coefficients, typically by a third. Our checks add no k-points between the lines that a note describes, so a value can occasionally be off by several times what they show, above all where many bands cross near an edge, as in a supercell."}, "notes": ["Each mass is that of one parabolic band with as many holes and the same conductivity or Seebeck coefficient.", "The values without an axis are for grains of all orientations side by side. In so low a symmetry the axes are the conductivity's principal ones, which are found anew at each doping and temperature.", "While one sign of carrier conducts, the coefficient depends on how the relaxation time changes with energy, and not on its length. The second set of values has scattering in proportion to the density of states, which in doped crystals missed measurements by more, nearly always falling short, and sometimes had the wrong sign.", "The highest power factor is sought among the dopings of 10¹⁷ to 10²¹ per cm³ that give the coefficient the carriers' own sign, and leave the Fermi level within 0.5 eV of the gap.", "Doping only moves the Fermi level in the static crystal's bands, which is crude at 10²¹ per cm³. Phonon drag and polarons are left out, and whether the crystal can be so doped or so heated isn't calculated.", "The remaining notes are on the crystal's structure and ground state.", "The gap in r²SCAN+rVV10 is typically 20 to 30% too narrow, by our tests."], "structure": {"cell": {"a": 11.244, "b": 4.07, "c": 10.275, "beta": 103.62}, "sites": [["Sb", "4i", 0.1147, 0, 0.388], ["Sb", "4i", 0.2014, 0, 0.8669], ["O", "4i", 0.2554, 0, 0.0689], ["Se", "4i", 0.4171, 0, 0.808], ["S", "4i", 0.3355, 0, 0.4125]], "relaxed_in": "r²SCAN+rVV10", "starting_structure": "a calculated one, made by putting other elements into a structure from the Materials Project or the Crystallography Open Database and relaxing it with the learned potential PET-OMat"}, "values": {"net_doping_per_cm3": [1e+18, 1e+19, 1e+20, 1e+21], "seebeck_coefficient_microvolt_per_K": {"300 K": [619, 421, 226, 59], "600 K": [690, 491, 294, 110], "900 K": [732, 535, 337, 148]}, "seebeck_coefficient_with_scattering_by_density_of_states_microvolt_per_K": {"300 K": [599, 402, 212, 38], "600 K": [665, 466, 269, 69], "900 K": [694, 500, 301, 103]}, "seebeck_coefficient_by_axis_microvolt_per_K": {"best conducting": {"300 K": [603, 405, 211, 53], "600 K": [675, 477, 281, 108], "900 K": [724, 527, 330, 146]}, "second": {"300 K": [621, 453, 252, 79], "600 K": [697, 498, 298, 126], "900 K": [751, 553, 355, 163]}, "third": {"300 K": [652, 423, 232, 47], "600 K": [708, 510, 313, 94], "900 K": [726, 528, 329, 132]}}, "conductivity_over_relaxation_time_1e18_per_ohm_m_s": {"300 K": [0.025, 0.25, 2.4, 21], "600 K": [0.021, 0.21, 2.1, 18], "900 K": [0.018, 0.18, 1.7, 15]}, "conductivity_over_relaxation_time_by_axis_1e18_per_ohm_m_s": {"best conducting": {"300 K": [0.039, 0.39, 3.6, 26], "600 K": [0.029, 0.29, 2.9, 23], "900 K": [0.023, 0.23, 2.3, 19]}, "second": {"300 K": [0.018, 0.18, 1.8, 18], "600 K": [0.018, 0.18, 1.8, 17], "900 K": [0.015, 0.15, 1.5, 14]}, "third": {"300 K": [0.018, 0.18, 1.7, 18], "600 K": [0.017, 0.17, 1.7, 15], "900 K": [0.015, 0.15, 1.5, 12]}}, "undoped_seebeck_coefficient_microvolt_per_K": {"900 K": -539}, "undoped_seebeck_coefficient_with_scattering_by_density_of_states_microvolt_per_K": {"900 K": -847}, "undoped_seebeck_coefficient_by_axis_microvolt_per_K": {"best conducting": {"900 K": -783}, "second": {"900 K": 148}, "third": {"900 K": 900}}, "undoped_conductivity_over_relaxation_time_1e18_per_ohm_m_s": {"900 K": 0.0009}, "undoped_conductivity_over_relaxation_time_by_axis_1e18_per_ohm_m_s": {"best conducting": {"900 K": 0.0022}, "second": {"900 K": 0.00031}, "third": {"900 K": 0.00022}}, "undoped_carriers_of_each_sign_per_cm3": {"900 K": 1.1e+16}, "fermi_level_below_the_valence_band_top_eV": {"300 K": [-0.13, -0.07, 0.0, 0.13], "600 K": [-0.31, -0.19, -0.06, 0.11], "900 K": [-0.51, -0.33, -0.14, 0.07]}, "conductivity_mass_in_electron_masses": {"300 K": [1.1, 1.1, 1.2, 1.4], "600 K": [1.3, 1.3, 1.3, 1.6], "900 K": [1.6, 1.6, 1.6, 1.9]}, "seebeck_mass_in_electron_masses": {"300 K": [2.6, 2.6, 2.6, 2.0], "600 K": [2.3, 2.3, 2.3, 2.0], "900 K": [2.1, 2.1, 2.1, 2.0]}, "highest_power_factor_over_relaxation_time_1e10_W_per_m_K2_s": {"300 K": 13, "600 K": 26, "900 K": 34}, "doping_at_that_power_factor_per_cm3": {"300 K": 2e+20, "600 K": 4e+20, "900 K": 7e+20}, "seebeck_coefficient_at_that_power_factor_microvolt_per_K": {"300 K": 167, "600 K": 170, "900 K": 178}, "gap_of_these_bands_eV": 1.57}, "ground_state": {"method": "r²SCAN+rVV10", "program": "dft", "energy_above_hull_meV_per_atom": 3, "magnetic_order": "none"}, "notes_on_the_results": {"notes": ["The bands are r²SCAN's, corrected by a fit to HSE06's own levels at 39 k-points. Near the edges the fit misses a point that is left out of it by about 3 meV, on average.", "The bands have a gap of 1.57 eV, against a gap of 1.21 eV in r²SCAN with spin–orbit coupling.", "Within 0.3 eV of their top, the valence bands have maxima at the zone-boundary point k = (1, 0, −0.5) (one valley), at a point near k = (0.99, 0.14, 0) (2 valleys), at a point near k = (1, 0.08, 0) (2 valleys, 0.13 eV lower) and at a point near k = (0.76, 0.28, −0.33) (4 valleys, 0.23 eV lower). Here k is in the reciprocal axes of the conventional cell. Valleys with a barrier of under 15 meV between them count as one. Where two bands cross, the interpolation can make the crossing look like a valley.", "The sums count the calculated bands' states within 1.2 eV of the band edges, with BoltzTraP2's limit on the Fermi function's argument (fd._FD_XMAX) set to 60. For the second set, our script finds the mean squared velocity at each energy in bins of 0.005 meV, on up to eight randomly shifted k-meshes.", "BoltzTraP2 interpolated the bands from 1,209 k-points that symmetry leaves distinct, and misses further points near the edges by about 1 meV. The crystal's lattice planes lie up to 10.0 Å apart, so each k-point near a band edge was put on a line of 12 across the zone, at right angles to those planes. As a check, the sums were repeated with lines of half as many, and with a Fourier series that is smoother from one line to the next, each time with other random shifts. That changes the given tables of Seebeck coefficients and conductivities by 1% or less, with a coefficient's size taken as at least 86 μV/K and at most 500.", "The undoped values hang on the gap, and the coefficient above all on the assumption that electrons and holes have the same relaxation time. At 900 K they hold only for a perfect crystal, since a real one's defects can outnumber so few carriers. At 300 and 600 K so few carriers cross the gap that they aren't given."]}, "run_times": {"this_property": ["r²SCAN single point, 2 runs (10 atoms): 15 s (48 k-points) and 16 s (180 k-points) on 4 vCPUs (AMD EPYC).", "r²SCAN single point with band energies (10 atoms, 48 k-points, bands at 90 k-points): 9 s on 16 vCPUs (AMD EPYC).", "r²SCAN single point with band energies (10 atoms, 48 k-points, bands at 20 k-points): 14 s on 4 vCPUs (AMD EPYC).", "r²SCAN+SOC single point with band energies, 11 runs (10 atoms, 48 k-points): from 9 s (bands at 10 k-points) to 39 s (bands at 86 k-points) on 16 vCPUs (AMD EPYC), summing to 3.9 min.", "Gaussian-process model of a hybrid's correction to the bands, 3 runs: 2 to 3 s each on 4 vCPUs (AMD EPYC), summing to 7 s.", "HSE06+SOC single point with band energies, 2 runs (10 atoms, 25 k-points, light settings): 70 s (bands at 12 k-points) and 79 s (bands at 18 k-points) on 16 vCPUs (AMD EPYC).", "r²SCAN+SOC single point with band energies, 5 runs (10 atoms, 48 k-points): from 56 s (bands at 126 k-points) to 61 s (bands at 125 k-points) on 16 vCPUs (Intel Xeon), summing to 4.9 min.", "BoltzTraP2, band interpolation and Boltzmann transport, 3 runs (10 atoms, 8 bands): from 35 s to 63 s (both of those: 1,209 irreducible k-points) on 4 vCPUs (AMD EPYC), summing to 2.5 min.", "BoltzTraP2, band interpolation and search for valleys (10 atoms, 8 bands, 587 irreducible k-points): 20 s on 4 vCPUs (AMD EPYC).", "Together these used 3.3 vCPU-hours."]}}